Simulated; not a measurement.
{"formula": "SrAu12Al6", "space_group": "R-3m", "property": "orbital make-up of the electronic states", "method": {"name": "r²SCAN, with Löwdin's projections of the states", "program": "our DFT code", "known_error": "In our tests on 61 crystals, our DFT code and VASP agreed within 0.05 eV on a centre and 1 point on a share nine times in ten, but another choice of orbitals often changes a share by 10 to 60% of itself, and typically moves a centre by 0.1 eV, or by 0.3 for an early metal's d and 0.7 for a metal's p."}, "notes": ["Our DFT code projects the states on free atoms' orbitals, made orthogonal by Löwdin's method, and our own script averages over energy, so counts and shares are approximate.", "A shell's centre is the mean energy of the middle 80% of its filled states, over all its element's atoms, and its marks are the means around their 10% and 90% points. Its count includes its share of the bonds, so a formally empty shell has one too.", "Energies are from the Fermi level, and states are counted down to −12 eV, or −17 for Al 3p. A shell may have gaps between its marks, so its centre is a mean and needn't be a level. Weight in a distant band can pull a mark far out, and the centre too.", "Densities of states are of both spins, and are converged to about 5%, except beside narrow peaks and in dips. Those at the Fermi level are averaged over about 0.1 eV, so beside a steep edge they take in its tail.", "The rest of the states lies in shells that aren't named, such as most elements' outer s, or in no orbital, as between the atoms. Most metals' empty p shells aren't projected on, so their neighbours' counts and shares take in part of that weight.", "The empty d shell of Sr is projected on for the shares, and not for the counts.", "The d shell of Sr is wide enough to take in part of the neighbours' states, so its weight at the Fermi level can be too high.", "These states are calculated without spin–orbit coupling, which would split Au 5d."], "values": {"filled_shells": {"Au 5d": {"electrons_per_atom": 9.7, "centre_eV": -5.14, "lower_mark_eV": -6.7, "upper_mark_eV": -3.5}, "Al 3p": {"electrons_per_atom": 2.5, "centre_eV": -4.2, "lower_mark_eV": -7.9, "upper_mark_eV": -0.6}}, "states_at_the_fermi_level_per_eV_per_atom": 0.27, "mean_states_per_eV_per_atom_in_ranges_from_the_fermi_level": {"−1.5 to 0 eV": 0.32, "−0.3 to 0 eV": 0.3, "0 to 0.3 eV": 0.27, "0 to 1.5 eV": 0.29}, "shares_at_the_fermi_level_percent": {"Al 3p": 40, "Au 5d": 18, "Sr 4d": 7, "the rest": 35}, "states_at_the_fermi_level_per_eV_per_atom_of_its_element": {"Sr 4d": 0.37, "Au 5d": 0.08, "Al 3p": 0.34}}, "structure": {"cell": {"a": 11.803, "c": 8.855}, "sites": [["Sr", "3a", 0, 0, 0], ["Au", "18g", 0.3811, 0, 0.5], ["Au", "18h", 0.0844, 0.9156, 0.3038], ["Al", "18h", 0.1375, 0.8625, 0.5841]], "relaxed_in": "r²SCAN", "starting_structure": "a calculated one from the Alexandria database"}, "ground_state": {"method": "r²SCAN", "program": "our DFT code", "energy_above_hull_meV_per_atom": 63, "magnetic_order": "none"}, "notes_on_the_results": {"notes": ["Within 1.5 eV of the Fermi level the density of states, per eV and atom and averaged over about 0.1 eV, is highest (0.39) at −0.80 eV. Within 1.5 eV of the Fermi level it is lowest (0.26) at +0.80 eV."]}, "run_times": {"this_property": ["Our DFT code, r²SCAN single point with density of states, 2 runs (19 atoms, 6×6×6 k-mesh, 10×10×10 k-mesh for the density of states): 86 to 90 s each on 16 vCPUs (Intel Xeon).", "Of these, the runs added for the analysis of the shells (methods run: r²SCAN) used 23 vCPU-minutes.", "Of these, the runs added for the analysis of the Fermi level (methods run: r²SCAN) used 24 vCPU-minutes.", "A calculation may also rest on runs that weren't added for it."]}}